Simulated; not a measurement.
{"formula": "FePd3", "space_group": "R-3m", "property": "plasma frequency and Fermi velocity", "method": {"name": "r²SCAN", "program": "The DFT code and BoltzTraP2 26.3.1", "known_error": "In our tests on 28 metals, its plasma frequencies missed the measured ones by 13% in the median and were mostly too high, most of all in the magnets Fe and FeSn, at 1.7 and 2.6 times the measured."}, "notes": ["BoltzTraP2 interpolated the bands from 338 irreducible k-points. The sums over the Fermi surface are at 300 K, without spin–orbit coupling. The plasma frequency is Drude's, unscreened. All electrons are taken to have one mean free path λ, which isn't calculated. Correlations that make electrons heavier are left out.", "These are the figures of the magnetic order that is given, and can change much with that order.", "The remaining notes are on the crystal's structure and ground state.", "r²SCAN puts the magnetic metals Cr, Fe and Co too low in energy beside many of their compounds, so one that has been made can seem unstable, most of all where that element is among its competing phases.", "r²SCAN can give a metal moments that are too large, or that the real one lacks, and can choose the wrong order."], "caution": "The crystal's structure or ground state is in some doubt; see the notes after the results.", "structure": {"cell": {"a": 2.755, "c": 26.262}, "sites": [["Fe", "3a", 0, 0, 0], ["Pd", "3b", 0, 0, 0.5], ["Pd", "6c", 0, 0, 0.2551]], "relaxed_in": "r²SCAN", "starting_structure": "a calculated one from the Alexandria database"}, "values": {"plasma_frequency_eV": 6.14, "rms_fermi_velocity_1e5_m_per_s": 5.43, "resistivity_times_mean_free_path_1e-16_ohm_m2": 8.49, "lowest_plasma_frequency_eV": 4.91, "highest_plasma_frequency_eV": 6.67, "resistivity_times_mean_free_path_along_best_axis_1e-16_ohm_m2": 7.17, "resistivity_times_mean_free_path_along_worst_axis_1e-16_ohm_m2": 13.4, "spin_polarisation_of_current_percent": 18}, "ground_state": {"method": "r²SCAN", "program": "dft", "energy_above_hull_meV_per_atom": 64, "magnetic_order": "ferromagnetic"}, "notes_on_the_results": {"notes": ["The plasma frequency is 6.67 eV in the ab plane and 4.91 along c, with a root mean square of 6.14.", "The resistivity times λ is 7.17 × 10⁻¹⁶ Ω m² in the ab plane and 13.4 along c, with a harmonic mean of 8.49.", "The mean plasma frequency is 4.72 eV for the majority spin and 3.92 eV for the minority spin, which add in squares. In these sums the two spins have 0.16 and 0.54 states per eV and atom, with root-mean-square velocities of 8.73 and 3.95 × 10⁵ m/s. With one relaxation time, the current's spin polarisation is 18%, in favour of the majority spin.", "The remaining notes are on the crystal's structure and ground state.", "Another structure of this formula, one from the Materials Project in space group Pm-3m, lies 62 meV per atom below the crystal."]}, "run_times": {"this_property": ["r²SCAN single point with band energies, 3 runs (4 atoms, 3,456 k-points, spin-polarised): from 13 s (bands at 160 k-points) to 16 s (bands at 320 k-points) on 16 vCPUs (AMD EPYC), summing to 44 s.", "BoltzTraP2, band interpolation and Boltzmann transport, 2 runs (4 atoms, 14 bands): 32 s (338 irreducible k-points) and 35 s (160 irreducible k-points) on 4 vCPUs (AMD EPYC).", "Together these used 16 vCPU-minutes."]}}